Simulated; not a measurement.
{"material": "amorphous SiO₂/largely crystalline HfO₂ with an oxide layer of 75% Al and 25% Ga", "family": "dipole layers between amorphous silica and largely crystalline hafnia", "design": {"dopant": "Ga", "codopant": "Al", "share": 75}, "added_cations_1e14_per_cm2": {"Al": 5.44, "Ga": 1.81}, "method": "Learned potentials made this structure. NEP89 quenched the two films, and PET-MAD relaxed them, and then, with every mass set to 25 u, melted the middle of the stack at 5000 K, held it at 3200 K for 4.5 ps, cooled it to 1400 K in 9 ps and then to 100 K, and relaxed it. r²SCAN at 500 eV (PAW, Γ point, dipole correction) then relaxed it for up to 12 steps, towards 0.12 eV/Å. Atoms tagged 0 stayed where the potentials put them, and those tagged 2 moved as one body. The undoped stacks' and crystalline oxides' values were calculated beforehand in the DFT code, with the same PAW files. A threshold shift is the vacuum step of a blank, which is the same stack with a layer of HfO₂, less this stack's.", "check_against_measurements": "This method missed its check: for six elements, differences between mean shifts were 0.32 V off, where 0.25 was allowed and predicting no change gives 0.44. That supports a large change's direction, and not its size. The other quantities are unchecked. Measured with Al alone, in other stacks: +40 mV for each 10¹⁴/cm² (Suarez-Segovia et al., IEEE Electron Device Letters), and +0.12 V for 0.56 nm of its oxide (Zheng et al., IEEE Transactions on Electron Devices, 2022). No measured shift was compared for Ga.", "limits": "There is no silicon channel, gate metal or fixed charge, and the layer was put at the interface by hand. The potentials have no explicit long-range electrostatics. PET-MAD's energies favour large dipoles more than r²SCAN's do, so it probably exaggerates differences between layers. The slab's free faces can set its gap. The melt's height is fixed by an assumed volume for each oxide, which the added thickness mostly repeats.", "note": "This is one small glass. Its step scatters from glass to glass by 0.6 to 1.2 V, depending on the layer, so only the mean of many is a prediction. A state's shares are as the DFT code divides it among the atoms, and another division would give other shares.", "zero_of_the_shifts": "The blank only adds HfO₂ to HfO₂, which should shift nothing, yet its vacuum step lies 0.26 ± 0.05 V from that of the stack with no layer, for an unknown cause. So the zero of these shifts is unsure by about that much, and those from the blank were mostly more negative than the measured ones.", "threshold_shift_of_all_cells_V": {"mean": 0.193, "standard_error": 0.076, "cells": 128, "mean_from_the_stack_with_no_layer": 0.458}, "r2SCAN": {"vacuum_step_hafnia_less_silica_eV": -2.111, "slab_gap_eV": 3.422, "highest_filled_state_shares": {"O": 0.96, "Si": 0.03, "Hf": 0.0, "Al": 0.01, "Ga": 0.0}, "lowest_empty_state_shares": {"O": 0.46, "Si": 0.0, "Hf": 0.37, "Al": 0.01, "Ga": 0.16}, "threshold_shift_V": 1.104, "largest_force_left_eV_per_angstrom": 0.113, "dopants": {"Al": {"effective_coordination_number": 3.94, "oxygen_bond_angstrom": 1.763, "share_of_its_oxygens_on_Si": 0.38, "share_of_its_oxygens_on_Hf": 0.62}, "Ga": {"effective_coordination_number": 4.1, "oxygen_bond_angstrom": 1.869, "share_of_its_oxygens_on_Si": 0.33, "share_of_its_oxygens_on_Hf": 0.67}}, "Si_O_Si_bridges": 43, "oxygens_on_one_Si": 11, "O_O_bonds": 0}, "structure_from_the_learned_potentials": {"cell_angstrom": [10.5, 10.5, 29.0], "elements": "O Si O Si O O O O O O Si O Si O O O O Si O Si O O O Si O O Si O O O O Si Si Si O O Si O Si O O O O O O O Si Si Si O Si O Si Si O Si O O O O Si O Si Si O O O O O O Si O O Hf O O Hf Hf Hf Hf O Hf O O Hf O Hf Hf Hf Hf O Hf O O O Hf O O Hf Hf O O O O O O O O O O O Hf Hf O O O O O Hf O Hf Hf O Hf Hf O O O Hf O O O O O O O Hf O O O O O O O O O O Al Ga Al O O Al Ga O O O Al Al O O O O Al", "tags": "01110011101001001010010001100110000011100011000111010000011110111111101121121222211212222111122112211222212212121121222121121112222112111112121111111111111111111111", "positions_angstrom": [[3.092, 1.121, 7.866], [10.372, 8.097, 14.902], [5.072, 6.192, 10.244], [5.981, 8.818, 11.354], [2.183, 6.984, 6.074], [3.866, 6.94, 8.115], [1.737, 2.57, 9.239], [0.334, 7.016, 10.828], [0.361, 1.58, 13.199], [9.058, 6.115, 8.784], [3.477, 0.269, 11.169], [5.565, 9.463, 7.707], [1.804, 0.98, 8.831], [0.268, 4.602, 9.731], [3.583, 2.873, 6.052], [0.832, 9.074, 6.713], [9.145, 1.965, 10.897], [8.568, 6.41, 7.273], [2.224, 0.047, 10.085], [7.041, 9.083, 8.269], [3.903, 4.361, 8.349], [10.099, 9.655, 15.155], [1.005, 6.893, 8.386], [4.42, 4.039, 6.834], [9.868, 6.897, 6.384], [6.733, 9.74, 12.456], [5.485, 2.568, 11.309], [9.535, 0.22, 5.705], [8.294, 2.97, 8.334], [7.945, 6.726, 17.862], [4.464, 9.471, 11.141], [8.001, 0.454, 6.238], [0.483, 0.132, 6.44], [3.167, 1.306, 6.26], [6.786, 10.088, 5.5], [8.024, 4.979, 6.651], [2.777, 5.039, 13.716], [5.937, 7.334, 12.063], [8.361, 4.811, 12.219], [7.524, 7.674, 7.515], [7.779, 2.079, 6.059], [0.487, 0.898, 7.886], [6.824, 8.889, 9.895], [9.301, 6.046, 12.539], [7.997, 10.326, 7.767], [5.934, 3.531, 7.041], [3.774, 6.914, 6.471], [8.107, 2.909, 9.954], [1.668, 3.884, 10.155], [2.852, 0.679, 12.604], [7.532, 3.424, 6.983], [4.189, 5.71, 13.127], [3.947, 5.738, 9.222], [5.308, 9.598, 6.11], [4.627, 8.132, 5.759], [0.841, 7.464, 6.862], [4.285, 0.281, 5.693], [6.648, 2.292, 10.195], [4.287, 1.629, 10.75], [8.599, 1.092, 13.595], [9.424, 2.07, 12.491], [4.343, 5.45, 6.006], [0.039, 6.172, 9.463], [5.31, 5.754, 11.852], [8.122, 4.379, 10.685], [1.506, 5.673, 12.912], [2.761, 5.628, 15.287], [2.661, 5.221, 10.142], [6.032, 2.179, 12.788], [1.712, 0.873, 5.628], [0.314, 6.64, 12.404], [6.857, 5.108, 12.865], [3.706, 3.14, 21.494], [6.342, 8.492, 18.509], [2.103, 3.211, 17.806], [8.906, 8.386, 23.448], [1.255, 8.293, 17.9], [10.203, 3.135, 23.076], [2.292, 8.387, 21.976], [4.955, 3.135, 23.078], [6.427, 10.135, 21.686], [6.192, 2.52, 16.534], [2.866, 7.07, 17.651], [8.955, 6.634, 21.49], [1.072, 1.549, 17.989], [8.906, 1.388, 23.448], [10.203, 6.634, 23.076], [10.204, 10.134, 23.077], [7.54, 1.385, 21.973], [4.484, 6.295, 16.142], [2.34, 8.447, 19.783], [3.751, 3.38, 19.17], [5.221, 4.028, 15.537], [8.955, 10.134, 21.491], [3.657, 8.388, 23.452], [9.404, 3.325, 16.218], [2.026, 10.217, 17.804], [3.657, 4.892, 23.452], [2.291, 4.888, 21.977], [3.864, 6.458, 19.393], [9.055, 7.232, 15.15], [0.847, 4.885, 23.498], [3.657, 1.388, 23.451], [8.907, 4.887, 23.449], [1.178, 6.637, 21.687], [7.004, 8.84, 16.582], [8.957, 3.136, 21.49], [6.1, 8.384, 23.496], [10.141, 1.161, 19.25], [6.428, 3.135, 21.688], [10.037, 3.458, 18.139], [4.954, 10.134, 23.077], [1.686, 5.158, 17.147], [7.796, 8.497, 19.864], [6.099, 1.385, 23.499], [4.967, 2.272, 18.061], [1.178, 3.136, 21.689], [1.178, 10.137, 21.688], [7.541, 4.885, 21.973], [7.657, 1.085, 19.846], [2.29, 1.387, 21.977], [9.248, 6.806, 19.378], [10.023, 8.748, 18.917], [7.54, 8.386, 21.973], [3.567, 10.028, 19.314], [2.503, 4.992, 19.878], [2.749, 3.443, 13.879], [3.706, 10.136, 21.493], [4.954, 6.634, 23.076], [6.427, 6.635, 21.686], [3.706, 6.638, 21.492], [0.413, 6.323, 18.432], [8.088, 1.86, 17.228], [0.849, 8.386, 23.5], [8.013, 5.025, 19.834], [2.683, 1.415, 19.689], [8.413, 2.807, 19.071], [5.215, 4.859, 19.748], [4.841, 8.387, 19.786], [0.849, 1.385, 23.5], [0.124, 1.688, 16.019], [6.099, 4.884, 23.498], [3.793, 4.931, 17.676], [5.044, 9.984, 17.827], [0.386, 7.933, 13.371], [5.97, 0.652, 15.281], [5.084, 4.116, 11.404], [2.07, 2.227, 12.837], [6.682, 0.674, 13.51], [6.528, 4.689, 14.577], [9.114, 3.573, 12.96], [1.529, 3.27, 11.607], [6.614, 5.314, 18.7], [9.061, 10.221, 19.652], [5.551, 6.682, 18.032], [7.116, 3.937, 17.801], [7.712, 3.557, 15.186], [5.461, 9.635, 16.068], [7.691, 7.271, 16.12], [6.46, 6.244, 15.433], [4.524, 8.223, 15.697], [0.944, 7.702, 16.054], [0.274, 4.664, 15.873], [10.11, 0.719, 14.608]]}, "structure_after_r2SCAN": {"cell_angstrom": [10.5, 10.5, 29.0], "elements": "O Si O Si O O O O O O Si O Si O O O O Si O Si O O O Si O O Si O O O O Si Si Si O O Si O Si O O O O O O O Si Si Si O Si O Si Si O Si O O O O Si O Si Si O O O O O O Si O O Hf O O Hf Hf Hf Hf O Hf O O Hf O Hf Hf Hf Hf O Hf O O O Hf O O Hf Hf O O O O O O O O O O O Hf Hf O O O O O Hf O Hf Hf O Hf Hf O O O Hf O O O O O O O Hf O O O O O O O O O O Al Ga Al O O Al Ga O O O Al Al O O O O Al", "tags": "01110011101001001010010001100110000011100011000111010000011110111111101121121222211212222111122112211222212212121121222121121112222112111112121111111111111111111111", "positions_angstrom": [[3.092, 1.121, 7.866], [10.22, 8.141, 14.771], [5.129, 6.193, 10.174], [5.944, 8.872, 11.33], [2.183, 6.984, 6.074], [3.866, 6.94, 8.115], [1.754, 2.58, 9.226], [0.214, 7.075, 10.78], [0.303, 1.551, 13.155], [9.058, 6.115, 8.784], [3.438, 0.305, 11.172], [5.565, 9.463, 7.707], [1.804, 0.98, 8.831], [0.274, 4.622, 9.715], [3.583, 2.873, 6.052], [0.832, 9.074, 6.713], [9.025, 1.917, 10.91], [8.568, 6.41, 7.273], [2.188, 0.061, 10.101], [7.041, 9.083, 8.269], [3.903, 4.361, 8.349], [10.378, 9.697, 15.271], [1.005, 6.893, 8.386], [4.42, 4.039, 6.834], [9.868, 6.897, 6.384], [6.688, 9.781, 12.456], [5.445, 2.632, 11.218], [9.535, 0.22, 5.705], [8.294, 2.97, 8.334], [7.668, 7.09, 17.574], [4.437, 9.527, 11.117], [8.001, 0.454, 6.238], [0.483, 0.132, 6.44], [3.167, 1.306, 6.26], [6.786, 10.088, 5.5], [8.024, 4.979, 6.651], [2.72, 5.095, 13.602], [5.838, 7.401, 12.027], [8.311, 4.78, 12.237], [7.524, 7.674, 7.515], [7.779, 2.079, 6.059], [0.487, 0.898, 7.886], [6.821, 8.922, 9.898], [9.308, 5.967, 12.567], [7.997, 10.326, 7.767], [5.934, 3.531, 7.041], [3.774, 6.914, 6.471], [8.051, 2.895, 9.933], [1.659, 3.892, 10.139], [2.815, 0.712, 12.612], [7.532, 3.424, 6.983], [4.203, 5.73, 13.107], [3.947, 5.738, 9.222], [5.308, 9.598, 6.11], [4.627, 8.132, 5.759], [0.841, 7.464, 6.862], [4.285, 0.281, 5.693], [6.548, 2.365, 10.051], [4.229, 1.673, 10.76], [8.554, 1.046, 13.631], [9.348, 2.026, 12.487], [4.343, 5.45, 6.006], [0.026, 6.181, 9.439], [5.308, 5.798, 11.781], [8.128, 4.34, 10.704], [1.524, 5.737, 12.708], [2.55, 5.843, 15.073], [2.67, 5.225, 10.152], [6.158, 2.278, 12.628], [1.712, 0.873, 5.628], [0.263, 6.656, 12.33], [6.788, 5.213, 12.747], [3.383, 3.565, 21.215], [6.034, 8.867, 18.24], [1.792, 3.606, 17.58], [8.584, 8.812, 23.17], [0.943, 8.705, 17.576], [9.88, 3.56, 22.798], [1.969, 8.813, 21.697], [4.632, 3.561, 22.799], [6.104, 10.561, 21.407], [5.899, 2.803, 16.37], [2.642, 7.593, 17.356], [8.633, 7.06, 21.212], [0.837, 1.929, 17.812], [8.583, 1.814, 23.169], [9.88, 7.06, 22.797], [9.882, 10.56, 22.798], [7.217, 1.811, 21.694], [4.15, 6.735, 15.91], [2.002, 8.852, 19.48], [3.434, 3.795, 18.906], [4.931, 4.222, 15.371], [8.632, 10.56, 21.212], [3.334, 8.814, 23.173], [9.196, 3.522, 15.842], [1.773, 10.597, 17.533], [3.334, 5.318, 23.174], [1.968, 5.314, 21.698], [3.514, 6.875, 19.119], [8.716, 7.644, 14.858], [0.525, 5.311, 23.22], [3.334, 1.814, 23.172], [8.584, 5.312, 23.17], [0.855, 7.063, 21.409], [6.658, 9.157, 16.288], [8.634, 3.561, 21.211], [5.777, 8.81, 23.218], [9.847, 1.641, 19.039], [6.106, 3.56, 21.409], [9.717, 3.912, 17.759], [4.632, 10.56, 22.799], [1.299, 5.555, 16.853], [7.496, 8.906, 19.583], [5.776, 1.811, 23.22], [4.581, 2.576, 17.85], [0.855, 3.561, 21.41], [0.855, 10.563, 21.41], [7.218, 5.311, 21.694], [7.356, 1.518, 19.57], [1.967, 1.812, 21.698], [8.935, 7.237, 19.111], [9.707, 9.212, 18.582], [7.217, 8.812, 21.694], [3.272, 10.424, 19.03], [2.172, 5.413, 19.63], [2.658, 3.509, 13.82], [3.383, 10.562, 21.214], [4.631, 7.06, 22.798], [6.104, 7.06, 21.407], [3.384, 7.064, 21.214], [0.142, 6.757, 18.29], [7.857, 2.208, 16.983], [0.526, 8.811, 23.222], [7.705, 5.46, 19.566], [2.339, 1.797, 19.452], [8.162, 3.237, 18.796], [4.873, 5.283, 19.513], [4.542, 8.804, 19.528], [0.526, 1.81, 23.222], [-0.067, 1.849, 15.897], [5.776, 5.31, 23.22], [3.425, 5.377, 17.457], [4.73, 10.33, 17.535], [0.306, 7.971, 13.282], [5.72, 0.96, 15.082], [5.002, 4.156, 11.37], [2.005, 2.25, 12.808], [6.615, 0.76, 13.436], [6.178, 4.979, 14.43], [9.003, 3.511, 13.033], [1.428, 3.26, 11.576], [6.277, 5.674, 18.472], [8.762, 10.677, 19.362], [5.257, 7.059, 17.788], [6.683, 4.206, 17.694], [7.437, 3.972, 15.086], [5.122, 9.966, 15.799], [7.364, 7.596, 15.856], [6.119, 6.554, 15.231], [4.161, 8.614, 15.343], [0.614, 7.481, 15.946], [0.08, 4.845, 15.489], [10.088, 0.73, 14.602]]}, "run_times": ["melt and quench of 2 cells with the learned potential PET-MAD, 64 runs (164 atoms): 2,020 to 6,448 s each on 4 vCPUs (AMD EPYC, Intel Xeon).", "r²SCAN relaxation, 128 runs (164 atoms): 102 to 666 s each on 16 vCPUs (AMD EPYC, Intel Xeon).", "HSE06 single point, 4 runs (164 atoms): 408 to 1,128 s each on 16 vCPUs (AMD EPYC, Intel Xeon)."]}